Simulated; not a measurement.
{"formula": "AgBi2VO6", "space_group": "R3", "property": "spontaneous polarisation and its reversal", "method": {"name": "r²SCAN, by the Berry phase along a path from a relaxed non-polar structure, at 0 K", "program": "The DFT code, with our own scripts for that structure, the path, the branch and the barrier", "known_error": "In our tests on 22 ferroelectric phases, the polarisation at 0 K was typically 28% from the one measured at finite temperature and usually too high, by half or more in all five with barriers under 5 meV per atom. At worst it was 6.6 times the measured one in SrBi₂Ta₂O₉ and 3.5 times in Sn₂P₂S₆, or 1.9 and 2.3 times other published values, which we took up only after seeing those misses. No measurement tests the barrier or the field."}, "notes": ["The polarisation is the change from the reference, a non-polar structure halfway to the reversed crystal, on the one branch that the Berry phase follows over 7 points of a path from there to the crystal, which are interpolated and not relaxed. It is the charge that this route carries, and one that moves other atoms, or turns whole molecules, can give another size or the opposite sign.", "The reference was relaxed with its symmetry held, and is given with its own axes, origin and order of sites.", "The shifts of the crystal's sites run from the reference to the crystal, and are measured from the mean of the O atoms.", "The ideal field comes from the path's steepest slope of the energy against the polarisation, with the whole crystal turning over at once. Real crystals switch at far lower fields, by moving the walls between domains, if they don't break down first.", "Of five far references that were found, DFT was given only the two that a learned potential, PET-OMat, chose after relaxing each itself. No value here is the potential's.", "References were sought only in the crystal's primitive cell. An antipolar order that needs a larger cell wasn't tried, and could lie far lower, even below the crystal.", "Where a cation has a lone pair, as Pb, Bi and Sn can, r²SCAN can greatly overstate the polar distortion, as it did in PbTiO₃ and Sn₂P₂S₆.", "Spin–orbit coupling, which the path leaves out, may narrow the gap along it, and if it closes the gap the polarisation doesn't hold.", "The remaining notes are on the crystal's structure and ground state.", "r²SCAN puts Cu's and Ag's filled d levels too high, so such a compound's gap is typically 0.8 to 1.5 eV too narrow, and can close.", "With spin–orbit coupling a gap in r²SCAN is usually too narrow, so it needn't be nearer the real one than the gap without."], "caution": "Some of these results are doubtful; see the notes after them.", "structure": {"cell": {"a": 5.808, "c": 14.346}, "sites": [["Ag", "3a", 0, 0, 0], ["Bi", "3a", 0, 0, 0.2533], ["Bi", "3a", 0, 0, 0.75], ["V", "3a", 0, 0, 0.4692], ["O", "9b", 0.0064, 0.7453, 0.3638], ["O", "9b", 0.0592, 0.2946, 0.5225]], "relaxed_in": "r²SCAN", "starting_structure": "a calculated one from the Alexandria database"}, "values": {"spontaneous_polarisation_μC_per_cm2": 117, "switching_barrier_upper_bound_meV_per_atom": 69.2, "polar_well_depth_upper_bound_meV_per_atom": 45.0, "ideal_switching_field_upper_bound_MV_per_cm": 27.0, "its_components_along_the_axes_μC_per_cm2": {"c": 117}, "quanta_between_branches_μC_per_cm2": {"c": 165}, "shifts_along_the_polarisation_Å": {"Ag": 0.82, "Bi1": 0.54, "Bi2": 1.14, "V": 0.37, "O1": 0.14, "O2": -0.14}, "reference_band_gap_eV": 1.12, "reference_energy_above_the_crystal_meV_per_atom": 45.0, "reference_structure": {"space_group": "R-3", "cell": {"a": 5.989, "c": 12.902}, "sites": [["Ag", "3a", 0, 0, 0], ["Bi", "6c", 0, 0, 0.2724], ["V", "3b", 0, 0, 0.5], ["O", "18f", 0.0222, 0.2602, 0.5892]]}}, "ground_state": {"method": "r²SCAN", "program": "dft", "energy_above_hull_meV_per_atom": 89, "magnetic_order": "none"}, "notes_on_the_results": {"notes": ["Those differ slightly, which adds to the error of any difference between the runs, and can by itself fail a check.", "The path has a hump, 53% of the way from the crystal to the reference. It may be far smaller or absent on a better path, and another route could be easier. Without the hump, the barrier would be the reference's own height.", "The path has a gap at every point that was calculated.", "Another reference, in space group R32, lies 208 meV per atom above the crystal. Its unrelaxed path's barrier is 208 meV per atom. By that route the polarisation would be 47.3 μC/cm² along −c, since other atoms end in other places, and so more or less charge is carried across the crystal.", "The search went on to far references, which take a large shear, or a shift of over 1.2 Å for some atom or 0.56 Å as a root mean square. Their paths' values are printed only for comparison, since a real crystal may well not switch by so long a route.", "A far one, in space group R32, lies 193 meV per atom above the crystal. Its unrelaxed path's barrier is 219 meV per atom, and it carries 117 μC/cm².", "A far one, in space group P-1, lies 363 meV per atom above the crystal. It gives no firm polarisation, since it has no gap, or one under 0.15 eV, in r²SCAN (whose gaps are usually too narrow). Followed across the little gap that is left, its path gives a polarisation of 47.3 μC/cm² along −c and a barrier of at most 386 meV per atom, which are too unsure to be given as values.", "The remaining notes are on the crystal's structure and ground state.", "By learned potentials' estimate, a mixture with Bi₃VO₇ (from OQMD, space group P-1), which is large and not calculated here, lies about 6 meV per atom below the lowest calculated mixture of competing phases. That is too little for an estimate to count, so the energy above the hull may be too low. The estimate rests on a structure that a learned potential relaxed, and DFT didn't."]}, "run_times": {"this_property": ["r²SCAN relaxation, 5 runs (10 atoms): from 9 s (4×4×4 k-mesh, 2 steps) to 27 s (5×5×5 k-mesh, 5 steps) on 4 vCPUs (Intel Xeon), summing to 1.7 min.", "r²SCAN relaxation, 3 runs (10 atoms): from 6 s (245 k-points, 2 steps) to 14 s (4×4×4 k-mesh, 16 steps) on 16 vCPUs, summing to 30 s.", "r²SCAN single point, 2 runs (10 atoms, 7×7×7 k-mesh): 18 to 22 s each on 4 vCPUs (Intel Xeon).", "r²SCAN single point (10 atoms, 294 k-points): 20 s on 16 vCPUs (Intel Xeon).", "r²SCAN single point with band energies, 7 runs (10 atoms): from 13 s (4×4×4 k-mesh, bands at 48 k-points) to 37 s (162 k-points, bands at 101 k-points) on 4 vCPUs (Intel Xeon), summing to 2.3 min.", "r²SCAN single point with band energies, 2 runs (10 atoms, 180 k-points): 4 s (bands at 38 k-points) and 13 s (bands at 410 k-points) on 16 vCPUs.", "r²SCAN single point with Berry-phase polarisation, 22 runs (10 atoms): from 17 s (6×6×6 k-mesh) to 48 s (8×8×8 k-mesh) on 4 vCPUs (Intel Xeon), summing to 12 min.", "r²SCAN single point with Berry-phase polarisation, 8 runs (10 atoms, 8×8×8 k-mesh): 23 to 37 s each on 16 vCPUs (Intel Xeon), summing to 4.0 min.", "The learned potential PET-OMat, screening of polarisation-switching paths (10 atoms, 5 paths): 35 s on 4 vCPUs (AMD EPYC).", "r²SCAN single point with Berry-phase polarisation, 2 runs (10 atoms, 8×8×8 k-mesh): 57 to 72 s each on 16 vCPUs (Intel Xeon).", "Together these used 3.1 vCPU-hours."]}}